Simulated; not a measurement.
{"formula": "Rb3InSe3", "space_group": "C2/m", "property": "electric field gradients and quadrupole couplings", "method": {"name": "r²SCAN+rVV10", "program": "dft", "known_error": "In our tests on 74 crystals, 83 quadrupole couplings of various elements lay typically 10% from the measured ones, and within 25% four times in five, though small ones can be far off."}, "notes": ["The gradients are for atoms at rest. Vzz is the tensor's principal value of largest size. A coupling is the size of eQVzz/h, for the isotope's tabulated quadrupole moment Q (Stone, IAEA, INDC(NDS)-0833, 2021). A site's number counts its element's sites in the structure's order.", "Spin–orbit coupling is left out, which can move the gradients at and beside In. In our tests it moved some heavy elements' by next to nothing, and Bi's in Bi₂Se₃ by over half.", "The remaining notes are on the crystal's structure and ground state.", "The gap in r²SCAN+rVV10 is typically 20 to 30% too narrow, by our tests."], "caution": "Some of these results are doubtful; see the notes after them.", "values": {"sites": {"Rb1": {"Vzz_1e21_V_per_m2": -0.98, "asymmetry": 0.26, "isotope": "87Rb", "quadrupole_coupling_size_MHz": 3.16, "highest_NQR_line_MHz": 1.6}, "Rb2": {"Vzz_1e21_V_per_m2": 3.3, "asymmetry": 0.83, "isotope": "87Rb", "quadrupole_coupling_size_MHz": 10.7, "highest_NQR_line_MHz": 5.92}, "Rb3": {"Vzz_1e21_V_per_m2": 2.81, "asymmetry": 0.85, "isotope": "87Rb", "quadrupole_coupling_size_MHz": 9.07, "highest_NQR_line_MHz": 5.04}, "In": {"Vzz_1e21_V_per_m2": 10.4, "asymmetry": 0.63, "Vzz_axis": "at 90° to its shortest bond (to Se)", "isotope": "115In", "quadrupole_coupling_size_MHz": 194, "highest_NQR_line_MHz": 31.3}, "Se1": {"Vzz_1e21_V_per_m2": -18.2, "asymmetry": 0.65}, "Se2": {"Vzz_1e21_V_per_m2": 23.9, "asymmetry": 0.17}}}, "structure": {"cell": {"a": 9.299, "b": 13.939, "c": 8.136, "beta": 101.08}, "sites": [["Rb", "4g", 0, 0.1748, 0], ["Rb", "4h", 0, 0.2428, 0.5], ["Rb", "4i", 0.3927, 0, 0.146], ["In", "4i", 0.1761, 0, 0.6502], ["Se", "4i", 0.1038, 0, 0.3189], ["Se", "8j", 0.1987, 0.3486, 0.22]], "relaxed_in": "r²SCAN+rVV10", "starting_structure": "a calculated one, made by putting other elements into a structure from the Materials Project or the Crystallography Open Database and relaxing it with the learned potential PET-OMat"}, "ground_state": {"method": "r²SCAN+rVV10", "program": "dft", "energy_above_hull_meV_per_atom": 0, "magnetic_order": "none"}, "notes_on_the_results": {"notes": ["By Löwdin's projections, In's p orbital along the axis of Vzz holds 0.55 electrons, and the two across it 0.58 each on average. These counts move charge from anions to cations, so they compare only between sites with like neighbours, and to about 0.03 electron. In our tests an imbalance of under 0.2 electron followed the gradient poorly.", "Where the asymmetry is near 1, Vzz's sign and axis say little."]}, "run_times": {"this_property": ["r²SCAN+rVV10 single point with electric field gradients (14 atoms, 80 k-points): 18 s on 16 vCPUs (Intel Xeon).", "r²SCAN+rVV10 single point (14 atoms, 80 k-points): 22 s on 16 vCPUs (Intel Xeon).", "Together these used 11 vCPU-minutes."]}}